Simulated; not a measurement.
{"formula": "La3Pt8Sn", "space_group": "R3m", "property": "relaxed structure and formation energy", "method": {"name": "r²SCAN", "program": "our DFT code", "known_error": "On alloys and other crystals with few anions or none in our tests, it missed measured formation enthalpies by 0.05 eV per atom and volumes by 1.5% on average. Its competing phases and elements may have used any of our builds. Put on one zero, their energies agreed within 0.13 meV per atom in nine of ten, but about one magnetic run in fifty ended in another state."}, "notes": ["A learned potential took the relaxation's first steps, and DFT finished it. No distortion of lower symmetry was looked for, except any that an order of spins or orbitals brings, so the crystal may be unstable against one.", "The values with spin–orbit coupling rest on a further run, with no atom moved. All the others leave it out. In our tests on six compounds, our DFT code and VASP differed by 0.01 eV per atom on average in the coupling's effect on the formation energy.", "The hull is built from a list of measured and predicted phases of these elements, in the same method. Most of those were relaxed by a learned potential and then loosely by DFT, which in a few left the potential's cell as it was.", "In our tests the cohesive energies of 22 transition metals missed by 0.4 eV per atom on average, and a compound carries its elements' errors in proportion.", "The states at the Fermi level are averaged over about 0.1 eV.", "A label such as La1 counts that element's sites, in the structure's order.", "The formation energy is relative to double hcp La, fcc Pt and grey Sn.", "Our list of phases has no other structure of this formula, so none was compared.", "r²SCAN puts grey tin, the reference for Sn, about 0.1 eV per atom too far below white tin, the metal (against the real difference in Mehl et al., arXiv:2010.07168). So a metal's formation energy can be about 0.1 eV too high for each Sn atom, as our fit to measured intermetallics also finds, with a wide scatter. That changes its energy above the hull only where elemental Sn is a competing phase."], "structure": {"cell": {"a": 5.542, "c": 26.847}, "sites": [["La", "3a", 0, 0, 0], ["La", "3a", 0, 0, 0.1304], ["La", "3a", 0, 0, 0.5202], ["Pt", "3a", 0, 0, 0.3179], ["Pt", "3a", 0, 0, 0.8192], ["Pt", "9b", 0.1639, 0.8361, 0.4042], ["Pt", "9b", 0.1684, 0.8316, 0.9013], ["Sn", "3a", 0, 0, 0.6522]], "relaxed_in": "r²SCAN", "before_relaxation": {"source": "a calculated one from the Alexandria database", "space_group": "R3m", "cell": {"a": 5.552, "c": 26.98}, "sites": [["La", "3a", 0, 0, 0], ["La", "3a", 0, 0, 0.1295], ["La", "3a", 0, 0, 0.5164], ["Pt", "3a", 0, 0, 0.317], ["Pt", "3a", 0, 0, 0.8177], ["Pt", "9b", 0.1649, 0.8351, 0.4023], ["Pt", "9b", 0.1681, 0.8319, 0.9002], ["Sn", "3a", 0, 0, 0.6456]]}}, "values": {"formation_energy_eV_per_atom": -1.004, "energy_above_hull_meV_per_atom": 46, "cohesive_energy_eV_per_atom": 6.05, "band_gap_eV": 0.0, "states_at_fermi_level_per_eV_per_atom": 0.55, "unenhanced_sommerfeld_coefficient_mJ_per_K2_per_mol_of_atoms": 1.29, "density_g_per_cm3": 14.62, "volume_Å3_per_atom": 19.83, "magnetic_order": "none", "formation_energy_with_spin_orbit_eV_per_atom": -0.971, "band_gap_with_spin_orbit_eV": 0.0, "states_at_fermi_level_with_spin_orbit_per_eV_per_atom": 0.55, "dimensions_of_bonding": 3, "is_polar": true, "nearest_neighbours_Å": {"Pt–Pt": 2.72, "Pt–Sn": 2.81, "La–Pt": 3.05}, "neighbours": {"La1": "12 Pt (3 at 3.10, 3 at 3.23 and 6 at 3.36 Å), 3 Sn at 3.22 Å and 1 La at 3.50 Å", "La2": "12 Pt (6 at 3.20, 3 at 3.22 and 3 at 3.25 Å) and 4 La (1 at 3.50 and 3 at 3.54 Å)", "La3": "12 Pt (6 at 3.05, 3 at 3.33 and 3 at 3.49 Å), 3 La at 3.54 Å and 1 Sn at 3.54 Å", "Pt1": "6 Pt (3 at 2.74 and 3 at 2.80 Å), 3 Sn at 3.20 Å and 3 La at 3.23 Å [distorted icosahedron]", "Pt2": "6 Pt at 2.73 Å and 6 La (3 at 3.25 and 3 at 3.33 Å) [icosahedron]", "Pt3": "6 Pt at 2.72 to 2.82 Å, 1 Sn at 2.81 Å and 5 La (2 at 3.20, 2 at 3.36 and 1 at 3.49 Å) [icosahedron]", "Pt4": "6 Pt (1 at 2.73, 3 at 2.74 and 2 at 2.80 Å), 4 La (2 at 3.05, 1 at 3.10 and 1 at 3.22 Å) and 2 Sn at 3.58 Å [distorted icosahedron]", "Sn": "12 Pt (3 at 2.81, 3 at 3.20 and 6 at 3.58 Å) and 4 La (3 at 3.22 and 1 at 3.54 Å)"}, "lowest_mixture_of_other_formulas": [{"formula": "La3Pt8Sn3", "space_group": "C2/m", "share_of_atoms": 0.389, "formation_energy_eV_per_atom": -1.008, "structure_is_by_analogy": true}, {"formula": "La7Pt16", "space_group": "I-42m", "share_of_atoms": 0.376, "formation_energy_eV_per_atom": -1.148, "structure_is_by_analogy": true}, {"formula": "La2Pt7", "space_group": "R-3m", "share_of_atoms": 0.235, "formation_energy_eV_per_atom": -0.962, "structure_is_by_analogy": true}], "energy_above_that_mixture_meV_per_atom": 46}, "notes_on_the_results": {"notes": ["The relaxed crystal is itself among the listed phases, one from Alexandria.", "No lower state came from starting with parallel spins."]}, "run_times": {"relaxation_and_ground_state": ["The learned potential PET-MAD, first guess at the structure, which DFT may not use (12 atoms): 10 s on 4 vCPUs (AMD EPYC).", "Our DFT code, r²SCAN single point, 5 runs (12 atoms): from 18 s (49 k-points, spin-polarised) to 35 s (392 k-points) on 4 vCPUs (AMD EPYC), summing to 2.2 min.", "Our DFT code, r²SCAN relaxation (12 atoms, 196 k-points, 6 steps): 17 s on 16 vCPUs (AMD EPYC).", "Our DFT code, r²SCAN single point with band energies (12 atoms, 196 k-points, bands at 98 k-points): 19 s on 16 vCPUs (AMD EPYC).", "Our DFT code, r²SCAN single point with density of states (12 atoms, 108 k-points, 864-point k-mesh for the density of states): 15 s on 16 vCPUs (AMD EPYC).", "Our DFT code, r²SCAN+SOC single point with density of states (12 atoms, 108 k-points, 864-point k-mesh for the density of states): 60 s on 16 vCPUs (AMD EPYC).", "Together these used 39 vCPU-minutes."]}}